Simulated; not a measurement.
{"formula": "Ag2CuPO4", "space_group": "P1", "property": "surface energy and band edges", "of": {"face": "(1 0 0)", "terminations": ["half a plane of Ag, with Cu at 0.62 Å beneath it as cut", "half a plane of Ag, with AgO at 1.08 Å beneath it as cut"]}, "method": {"name": "r²SCAN on a slab", "program": "dft"}, "notes": ["The cut leaves half of one plane on each side, and a face that ends in a whole plane can have very different values.", "The slab's two sides differ, so its energy and stress are their means, and any pair of numbers is in the order of the terminations.", "The slab is bare and stoichiometric. A learned potential (PET-OMat) chose its cut and starting positions, from which r²SCAN relaxed it, with its middle held.", "The remaining notes are on the crystal's structure and ground state.", "r²SCAN binds monovalent Cu in oxides too weakly against divalent Cu and the metal, by about 0.1 eV for each Cu atom in our test against measurement. So it makes Cu₂O unstable against CuO and Cu, though the real one is stable.", "r²SCAN puts Cu's and Ag's filled d levels too high, so such a compound's gap is typically 0.8 to 1.5 eV too narrow, and can close."], "caution": "Some of these results are doubtful; see the notes after them.", "values": {"mean_surface_energy_J_per_m2": null, "ionisation_energy_eV": null, "electron_affinity_eV": null}, "structure": {"cell": {"a": 4.943, "b": 4.941, "c": 5.217, "alpha": 63.92, "beta": 63.77, "gamma": 84.57}, "sites": [["Ag", "1a", 0, 0, 0], ["Ag", "1a", 0.2493, 0.817, 0.4754], ["Cu", "1a", 0.3914, 0.6081, 0.032], ["P", "1a", 0.6972, 0.2441, 0.5153], ["O", "1a", 0.0062, 0.4254, 0.3734], ["O", "1a", 0.4409, 0.3694, 0.7192], ["O", "1a", 0.6313, 0.2416, 0.2531], ["O", "1a", 0.7284, 0.9109, 0.7309]], "relaxed_in": "r²SCAN", "starting_structure": "a calculated one from the Alexandria database", "slab": {"atoms": 80, "thickness_A": 22.0, "surface_cell": {"a": 4.94, "b": 9.38, "gamma": 92.2}}}, "ground_state": {"method": "r²SCAN", "program": "dft", "energy_above_hull_meV_per_atom": 67, "magnetic_order": "none"}, "notes_on_the_results": {"notes": ["More than 3.5 Å below the face, neighbouring atoms move 0.5 Å against each other as the slab relaxes, so it may no longer be a piece of this crystal. So its figures are unreliable, and none is given as a value.", "The cut breaks 13.0 Ag–O (2.37 to 2.72 Å) and 4.3 Cu–O (1.88 Å) bonds per nm², besides 8.6 Ag–Cu (2.61 to 3.00 Å), 4.3 Ag–Ag (2.97 to 3.00 Å) and 2.2 Ag–O (3.04 Å) contacts, for the two new faces together."], "on_the_method": {"known_error": "None applies, since it gives no value."}}, "run_times": {"this_property": ["The learned potential PET-OMat, first guess at the structure, which DFT may not use (8 atoms): 14 s on 4 vCPUs (Intel Xeon).", "The learned potential PET-OMat, screening and relaxations of candidate slabs, 4 runs (at most 128 atoms): from 2.0 min (1 face) to 7.4 min (12 faces) on 16 vCPUs (AMD EPYC), summing to 16 min.", "r²SCAN single point, 22 runs: from 14 s (16 atoms, 144 k-points) to 5.0 min (96 atoms, 55 k-points, cell with vacuum) on 16 vCPUs (AMD EPYC), summing to 43 min.", "r²SCAN single point, 2 runs: 21 s (8 atoms, 288 k-points) and 61 s (16 atoms, 198 k-points) on 4 vCPUs (AMD EPYC).", "r²SCAN relaxation in a fixed cell, 9 runs (cell with vacuum): from 56 s (48 atoms, 15 k-points, 7 steps) to 9.7 min (80 atoms, 32 k-points, 14 steps) on 16 vCPUs (AMD EPYC), summing to 27 min.", "r²SCAN single point with band energies, 2 runs (bands at 22 k-points, cell with vacuum): 4.9 min (80 atoms, 66 k-points) and 7.8 min (96 atoms, 55 k-points) on 16 vCPUs (AMD EPYC).", "r²SCAN single point with band energies, 2 runs (8 atoms, bands at 1 k-point): 16 s (175 k-points) and 16 s (180 k-points) on 4 vCPUs (AMD EPYC).", "HSE06 single point with band energies (8 atoms, 175 k-points, bands at 2 k-points): 26 s on 16 vCPUs (AMD EPYC).", "HSE06 single point, 2 runs (cell with vacuum): 3.4 min (48 atoms, 15 k-points) and 4.8 min (64 atoms, 8 k-points) on 16 vCPUs (AMD EPYC).", "Together these used 29 vCPU-hours.", "These runs were for 4 cuts of its faces together."]}}